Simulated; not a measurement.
{"material": "amorphous SiO₂/largely crystalline HfO₂ with an oxide layer of 50% Eu and 50% Zr", "family": "dipole layers between amorphous silica and largely crystalline hafnia", "design": {"dopant": "Zr", "codopant": "Eu", "share": 50}, "added_cations_1e14_per_cm2": {"Eu": 3.63, "Zr": 3.63}, "method": "Learned potentials made this structure. NEP89 quenched the two films, and PET-MAD relaxed them, and then, with every mass set to 25 u, melted the middle of the stack at 5000 K, held it at 3200 K for 4.5 ps, cooled it to 1400 K in 9 ps and then to 100 K, and relaxed it. r²SCAN in VASP at 420 eV (PAW, Γ point, dipole correction) then relaxed it for up to 12 steps, towards 0.12 eV/Å. Atoms tagged 0 stayed where the potentials put them, and those tagged 2 moved as one body. A threshold shift is the vacuum step of a blank, which is the same stack with a layer of HfO₂, less this stack's. The learned potential is poor for open 4f shells, so it melted Y in place of Eu, and only the DFT relaxation tells the two apart. There Eu is trivalent, with its 4f electrons held in the core, so their levels are left out of the gap. Our DFT code has no PAW file of Eu, Gd or Yb with 4f in the core, so VASP calculated these cells. The undoped ones are our DFT code's.", "check_against_measurements": "This method missed its check: for six elements, differences between mean shifts were 0.32 V off, where 0.25 was allowed and predicting no change gives 0.44. That supports a large change's direction, and not its size. The other quantities are unchecked. No measured shift was compared for Eu. No measured shift was compared for Zr.", "limits": "There is no silicon channel, gate metal or fixed charge, and the layer was put at the interface by hand. The potentials have no explicit long-range electrostatics. PET-MAD's energies favour large dipoles more than r²SCAN's do, so it probably exaggerates differences between layers. The slab's free faces can set its gap. The melt's height is fixed by an assumed volume for each oxide, which the added thickness mostly repeats.", "note": "This is one small glass. Its step scatters from glass to glass by 0.6 to 1.2 V, depending on the layer, so only the mean of many is a prediction. A state's shares are of its weight inside VASP's PAW spheres, and another division would give other shares.", "zero_of_the_shifts": "The blank only adds HfO₂ to HfO₂, which should shift nothing, yet its vacuum step lies 0.26 ± 0.05 V from that of the stack with no layer, for an unknown cause. So the zero of these shifts is unsure by about that much, and those from the blank were mostly more negative than the measured ones.", "threshold_shift_of_all_cells_V": {"mean": -0.274, "standard_error": 0.07, "cells": 127, "mean_from_the_stack_with_no_layer": -0.013}, "r2SCAN": {"vacuum_step_hafnia_less_silica_eV": -0.625, "slab_gap_eV": 4.369, "highest_filled_state_shares": {"O": 0.96, "Si": 0.0, "Hf": 0.04, "Eu": 0.0, "Zr": 0.0}, "lowest_empty_state_shares": {"O": 0.13, "Si": 0.01, "Hf": 0.24, "Eu": 0.12, "Zr": 0.5}, "threshold_shift_V": -0.391, "largest_force_left_eV_per_angstrom": 0.305, "dopants": {"Eu": {"effective_coordination_number": 5.2, "oxygen_bond_angstrom": 2.326, "share_of_its_oxygens_on_Si": 0.24, "share_of_its_oxygens_on_Hf": 0.65}, "Zr": {"effective_coordination_number": 5.94, "oxygen_bond_angstrom": 2.127, "share_of_its_oxygens_on_Si": 0.17, "share_of_its_oxygens_on_Hf": 0.74}}, "Si_O_Si_bridges": 45, "oxygens_on_one_Si": 6, "O_O_bonds": 0}, "structure_from_the_learned_potentials": {"cell_angstrom": [10.5, 10.5, 29.0], "elements": "O Si O O O Si Si Si Si O O Si O O O O Si O O O O O O Si O Si O O O O O Si O O O O Si O O Si O O Si O Si Si O O O Si Si Si Si O Si Si O Si O O O Si Si O O O O O O O O O O Hf O O O Hf Hf Hf O O O Hf O O O O Hf Hf Hf Hf O Hf Hf O O O O O Hf Hf O O O Hf Hf Hf O O O O O O O Hf O O O O O O O Hf O O Hf Hf Hf O O Hf O O O O Hf O O O O O O Hf O O Eu O Zr Zr Eu O O O O Zr O O Zr Eu Eu O O O O O", "tags": "1001110111111100000110001101011101111010101110000101000111010000011100012222111221212111111121221122212122212222111211122112121221112211221122121111111111111111111111", "positions_angstrom": [[5.248, 9.995, 11.823], [4.524, 10.298, 5.765], [1.972, 4.996, 6.311], [3.526, 0.068, 9.843], [2.513, 4.808, 11.036], [4.652, 2.74, 12.109], [3.104, 3.962, 6.881], [10.072, 6.697, 12.051], [6.441, 8.97, 12.295], [1.097, 8.629, 10.057], [6.539, 7.711, 11.244], [1.064, 9.138, 11.608], [3.597, 1.473, 12.049], [7.555, 2.819, 10.154], [4.598, 0.019, 7.403], [3.506, 0.895, 5.102], [0.924, 6.164, 6.776], [7.426, 4.479, 6.158], [9.435, 8.549, 8.475], [0.397, 5.383, 12.39], [7.897, 9.701, 12.182], [1.912, 10.171, 6.706], [0.801, 6.593, 8.345], [9.848, 1.529, 6.109], [0.437, 7.976, 12.55], [7.468, 5.455, 12.227], [3.828, 8.836, 5.541], [8.772, 1.587, 12.132], [4.62, 3.964, 6.214], [4.221, 3.398, 13.475], [4.69, 6.039, 9.839], [0.034, 7.652, 9.29], [3.237, 8.404, 8.059], [6.168, 2.133, 12.252], [6.093, 5.58, 12.984], [2.812, 5.544, 13.636], [3.752, 10.481, 11.461], [7.57, 10.186, 7.358], [8.129, 3.934, 12.602], [2.565, 8.672, 6.585], [10.493, 10.35, 11.696], [9.697, 3.078, 6.516], [7.587, 2.646, 11.749], [4.073, 7.506, 11.798], [5.079, 7.441, 10.524], [2.15, 1.126, 5.984], [9.974, 0.565, 7.422], [9.91, 5.659, 6.392], [6.497, 2.114, 6.745], [3.747, 4.718, 9.942], [7.138, 0.727, 6.174], [8.949, 0.118, 11.374], [8.919, 4.444, 6.864], [8.658, 4.427, 8.482], [4.135, 9.626, 8.688], [7.351, 4.246, 9.402], [5.197, 8.656, 9.435], [1.876, 4.722, 12.571], [6.092, 4.233, 8.36], [2.492, 9.677, 12.1], [2.488, 2.455, 6.88], [8.942, 10.105, 8.24], [6.124, 3.7, 6.817], [1.508, 7.546, 6.102], [8.492, 1.073, 5.33], [7.307, 5.321, 10.598], [8.696, 0.157, 9.776], [9.774, 6.848, 10.462], [3.309, 4.565, 8.346], [6.03, 0.002, 5.229], [0.724, 1.404, 5.252], [4.622, 3.514, 10.655], [3.563, 2.871, 22.08], [5.314, 3.988, 22.362], [0.067, 5.398, 21.88], [5.307, 5.359, 23.831], [5.377, 6.543, 19.253], [6.945, 0.277, 19.79], [7.205, 5.412, 19.728], [7.066, 1.405, 23.471], [7.064, 0.148, 21.889], [0.163, 1.659, 17.714], [1.812, 0.108, 23.843], [5.285, 2.924, 18.582], [7.061, 8.122, 22.072], [5.27, 9.603, 20.285], [1.824, 9.494, 20.224], [1.704, 1.573, 19.815], [3.491, 9.314, 16.067], [1.727, 8.298, 18.51], [0.022, 5.579, 19.769], [1.852, 3.042, 18.304], [3.552, 5.399, 21.88], [8.608, 2.566, 17.53], [8.817, 3.986, 22.365], [8.81, 5.361, 23.832], [8.701, 1.526, 19.422], [5.362, 4.229, 20.239], [8.819, 0.109, 23.841], [5.314, 0.109, 23.845], [5.311, 9.239, 22.372], [3.561, 5.654, 19.727], [3.56, 0.147, 21.888], [0.734, 1.1, 14.873], [0.066, 2.872, 22.082], [3.557, 6.65, 23.465], [1.814, 3.989, 22.368], [10.464, 0.571, 19.813], [0.065, 0.149, 21.884], [0.06, 8.123, 22.075], [5.317, 2.552, 23.891], [1.806, 7.802, 23.895], [8.863, 4.302, 20.287], [1.86, 6.775, 19.9], [7.118, 4.0, 18.208], [3.565, 1.402, 23.471], [7.559, 6.692, 17.589], [8.711, 6.793, 19.94], [3.678, 4.306, 18.268], [1.816, 2.551, 23.898], [5.312, 7.799, 23.893], [10.481, 9.618, 18.431], [10.498, 4.347, 18.133], [7.059, 6.652, 23.461], [1.8, 4.239, 20.094], [7.056, 5.398, 21.876], [5.519, 6.892, 17.237], [8.812, 9.24, 22.368], [0.066, 1.4, 23.472], [5.402, 8.674, 16.498], [3.19, 6.888, 17.605], [8.773, 8.314, 18.545], [7.068, 2.872, 22.078], [8.807, 7.801, 23.892], [3.366, 9.537, 18.171], [0.857, 6.179, 15.596], [1.81, 9.24, 22.368], [3.559, 8.122, 22.081], [10.478, 7.056, 18.177], [3.58, 1.804, 18.157], [1.81, 5.36, 23.842], [8.815, 2.552, 23.898], [8.764, 9.55, 20.274], [0.06, 6.653, 23.465], [4.024, 0.463, 15.247], [8.918, 9.054, 16.427], [9.889, 2.634, 14.167], [9.072, 3.763, 15.864], [3.573, 0.314, 19.723], [10.443, 10.469, 16.386], [6.986, 10.207, 16.274], [6.071, 8.432, 13.762], [1.367, 3.302, 13.227], [2.24, 3.623, 16.222], [4.902, 5.833, 15.696], [2.668, 5.657, 15.839], [8.615, 6.495, 12.746], [8.666, 1.202, 15.936], [4.627, 6.835, 13.634], [2.818, 2.157, 14.595], [9.58, 5.762, 16.535], [5.352, 1.585, 20.02], [6.673, 1.535, 17.682], [3.317, 7.756, 14.861], [1.492, 9.16, 16.465], [7.134, 9.47, 18.298]]}, "structure_after_r2SCAN": {"cell_angstrom": [10.5, 10.5, 29.0], "elements": "O Si O O O Si Si Si Si O O Si O O O O Si O O O O O O Si O Si O O O O O Si O O O O Si O O Si O O Si O Si Si O O O Si Si Si Si O Si Si O Si O O O Si Si O O O O O O O O O O Hf O O O Hf Hf Hf O O O Hf O O O O Hf Hf Hf Hf O Hf Hf O O O O O Hf Hf O O O Hf Hf Hf O O O O O O O Hf O O O O O O O Hf O O Hf Hf Hf O O Hf O O O O Hf O O O O O O Hf O O Eu O Zr Zr Eu O O O O Zr O O Zr Eu Eu O O O O O", "tags": "1001110111111100000110001101011101111010101110000101000111010000011100012222111221212111111121221122212122212222111211122112121221112211221122121111111111111111111111", "positions_angstrom": [[5.225, 10.103, 11.77], [4.524, 10.298, 5.765], [1.972, 4.996, 6.311], [3.498, 0.064, 9.816], [2.436, 5.047, 10.813], [4.629, 2.851, 12.142], [3.104, 3.962, 6.881], [10.031, 6.765, 12.043], [6.403, 9.071, 12.247], [1.103, 8.661, 10.031], [6.541, 7.801, 11.211], [1.052, 9.203, 11.571], [3.596, 1.605, 11.928], [7.452, 2.892, 10.174], [4.598, 0.019, 7.403], [3.506, 0.895, 5.102], [0.924, 6.164, 6.776], [7.426, 4.479, 6.158], [9.435, 8.549, 8.475], [0.268, 5.371, 12.335], [7.848, 9.816, 12.182], [1.912, 10.171, 6.706], [0.801, 6.593, 8.345], [9.848, 1.529, 6.109], [0.447, 8.01, 12.495], [7.396, 5.578, 12.158], [3.828, 8.836, 5.541], [8.763, 1.691, 12.05], [4.62, 3.964, 6.214], [4.219, 3.523, 13.507], [4.753, 6.122, 9.721], [0.044, 7.67, 9.281], [3.237, 8.404, 8.059], [6.139, 2.217, 12.323], [6.01, 5.728, 12.891], [2.676, 5.685, 13.387], [3.721, 10.589, 11.434], [7.57, 10.186, 7.358], [8.059, 4.067, 12.529], [2.565, 8.672, 6.585], [10.447, 10.37, 11.677], [9.697, 3.078, 6.516], [7.549, 2.712, 11.765], [4.019, 7.641, 11.596], [5.117, 7.521, 10.417], [2.15, 1.126, 5.984], [9.974, 0.565, 7.422], [9.91, 5.659, 6.392], [6.497, 2.114, 6.745], [3.772, 4.836, 9.886], [7.138, 0.727, 6.174], [8.925, 0.21, 11.359], [8.919, 4.444, 6.864], [8.658, 4.427, 8.482], [4.135, 9.626, 8.688], [7.342, 4.3, 9.394], [5.296, 8.725, 9.337], [1.827, 4.816, 12.307], [6.092, 4.233, 8.36], [2.449, 9.805, 12.083], [2.488, 2.455, 6.88], [8.942, 10.105, 8.24], [6.124, 3.7, 6.817], [1.508, 7.546, 6.102], [8.492, 1.073, 5.33], [7.312, 5.445, 10.528], [8.681, 0.183, 9.755], [9.754, 6.89, 10.454], [3.309, 4.565, 8.346], [6.03, 0.002, 5.229], [0.724, 1.404, 5.252], [4.61, 3.706, 10.733], [2.945, 3.542, 21.442], [4.695, 4.659, 21.723], [-0.552, 6.069, 21.241], [4.688, 6.03, 23.192], [4.757, 7.144, 18.812], [6.301, 0.905, 19.176], [6.654, 6.05, 19.144], [6.448, 2.076, 22.832], [6.446, 0.819, 21.251], [-0.52, 2.354, 17.184], [1.194, 0.78, 23.204], [4.627, 3.602, 17.87], [6.442, 8.793, 21.434], [4.659, 10.251, 19.646], [1.191, 10.156, 19.618], [1.093, 2.205, 19.182], [2.943, 9.585, 15.576], [1.102, 8.946, 17.958], [-0.564, 6.277, 19.162], [1.114, 3.683, 17.718], [2.933, 6.07, 21.241], [7.86, 3.136, 16.898], [8.199, 4.658, 21.726], [8.192, 6.032, 23.193], [7.993, 2.174, 18.8], [4.625, 4.81, 19.585], [8.2, 0.78, 23.203], [4.696, 0.78, 23.206], [4.693, 9.91, 21.733], [2.909, 6.254, 19.146], [2.942, 0.818, 21.249], [0.438, 1.519, 14.558], [-0.552, 3.543, 21.444], [2.939, 7.321, 22.827], [1.196, 4.66, 21.73], [9.799, 1.258, 19.186], [-0.553, 0.82, 21.245], [-0.559, 8.794, 21.436], [4.699, 3.223, 23.252], [1.188, 8.473, 23.256], [8.284, 4.941, 19.636], [1.25, 7.417, 19.31], [6.433, 4.644, 17.641], [2.947, 2.073, 22.832], [6.956, 7.28, 17.191], [8.14, 7.452, 19.397], [2.941, 5.024, 17.518], [1.198, 3.222, 23.26], [4.693, 8.47, 23.254], [9.87, 10.29, 17.826], [10.11, 5.135, 17.537], [6.44, 7.323, 22.822], [1.238, 4.87, 19.537], [6.438, 6.069, 21.237], [4.968, 7.387, 16.852], [8.193, 9.911, 21.729], [-0.553, 2.072, 22.833], [4.834, 9.142, 16.173], [2.641, 7.57, 17.059], [8.157, 8.953, 17.961], [6.449, 3.544, 21.439], [8.189, 8.473, 23.253], [2.719, 10.192, 17.573], [0.382, 6.588, 14.953], [1.191, 9.911, 21.73], [2.941, 8.794, 21.442], [9.869, 7.747, 17.605], [2.922, 2.481, 17.355], [1.192, 6.031, 23.203], [8.197, 3.223, 23.259], [8.159, 10.22, 19.651], [-0.559, 7.325, 22.826], [3.866, 0.621, 14.807], [8.381, 9.419, 15.821], [9.956, 3.434, 14.066], [8.479, 4.446, 15.493], [2.936, 0.984, 19.074], [9.819, 10.946, 15.827], [6.228, 10.787, 15.492], [5.964, 8.543, 13.7], [1.483, 3.35, 12.83], [1.364, 4.098, 15.612], [4.477, 6.122, 15.425], [2.156, 6.111, 15.48], [8.564, 6.592, 12.758], [8.153, 1.707, 15.413], [4.461, 6.943, 13.468], [2.632, 2.44, 14.588], [8.967, 6.593, 15.811], [4.718, 2.211, 19.249], [5.948, 2.267, 16.851], [2.964, 7.992, 14.417], [0.918, 9.59, 15.898], [6.631, 10.234, 17.616]]}, "run_times": ["melt and quench of 2 cells with the learned potential PET-MAD, 64 runs (166 atoms): 3,130 to 5,239 s each on 4 vCPUs (AMD EPYC, Intel Xeon).", "r²SCAN relaxation in VASP, 128 runs (166 atoms): 823 to 12,157 s each on 16 vCPUs (AMD EPYC, Intel Xeon).", "HSE06 single point in VASP, 4 runs (166 atoms): 1,653 to 2,322 s each on 16 vCPUs (AMD EPYC, Intel Xeon)."]}